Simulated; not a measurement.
{"formula": "Pd12PtSb3", "space_group": "P4/mmm", "property": "orbital make-up of the electronic states", "method": {"name": "r²SCAN, with Löwdin's projections of the states", "program": "our DFT code", "known_error": "In our tests on 61 crystals, our DFT code and VASP agreed within 0.05 eV on a centre and 1 point on a share nine times in ten, but another choice of orbitals often changes a share by 10 to 60% of itself, and typically moves a centre by 0.1 eV, or by 0.3 for an early metal's d and 0.7 for a metal's p."}, "notes": ["Our DFT code projects the states on free atoms' orbitals, made orthogonal by Löwdin's method, and our own script averages over energy, so counts and shares are approximate.", "A shell's centre is the mean energy of the middle 80% of its filled states, over all its element's atoms, and its marks are the means around their 10% and 90% points. Its count includes its share of the bonds, so a formally empty shell has one too.", "Energies are from the Fermi level, and states are counted down to −12 eV, or −17 for Sb 5s and Sb 5p. A shell may have gaps between its marks, so its centre is a mean and needn't be a level. Weight in a distant band can pull a mark far out, and the centre too.", "Densities of states are of both spins, and are converged to about 5%, except beside narrow peaks and in dips. Those at the Fermi level are averaged over about 0.1 eV, so beside a steep edge they take in its tail.", "The rest of the states lies in shells that aren't named, such as most elements' outer s, or in no orbital, as between the atoms. Most metals' empty p shells aren't projected on, so their neighbours' counts and shares take in part of that weight.", "These states are calculated without spin–orbit coupling, which would split Pt 5d and Sb 5p."], "values": {"filled_shells": {"Pd 4d": {"electrons_per_atom": 9.3, "centre_eV": -2.82, "lower_mark_eV": -4.9, "upper_mark_eV": -0.9}, "Pt 5d": {"electrons_per_atom": 9.1, "centre_eV": -2.4, "lower_mark_eV": -4.7, "upper_mark_eV": -0.4}, "Sb 5s": {"electrons_per_atom": 1.6, "centre_eV": -9.98, "lower_mark_eV": -11.5, "upper_mark_eV": -1.9}, "Sb 5p": {"electrons_per_atom": 3.0, "centre_eV": -4.89, "lower_mark_eV": -6.4, "upper_mark_eV": -1.5}}, "states_at_the_fermi_level_per_eV_per_atom": 0.3, "mean_states_per_eV_per_atom_in_ranges_from_the_fermi_level": {"−1.5 to 0 eV": 1.14, "−0.3 to 0 eV": 0.76, "0 to 0.3 eV": 0.32, "0 to 1.5 eV": 0.42}, "shares_at_the_fermi_level_percent": {"Pd 4d": 59, "Pt 5d": 16, "Sb 5p": 13, "Sb 5s": 2, "the rest": 11}, "states_at_the_fermi_level_per_eV_per_atom_of_its_element": {"Pd 4d": 0.24, "Pt 5d": 0.75, "Sb 5s": 0.031, "Sb 5p": 0.2}}, "structure": {"cell": {"a": 3.99, "c": 16.019}, "sites": [["Pd", "1a", 0, 0, 0], ["Pd", "1b", 0, 0, 0.5], ["Pd", "2g", 0, 0, 0.2527], ["Pd", "4i", 0, 0.5, 0.1227], ["Pd", "4i", 0, 0.5, 0.3754], ["Pt", "1c", 0.5, 0.5, 0], ["Sb", "1d", 0.5, 0.5, 0.5], ["Sb", "2h", 0.5, 0.5, 0.2373]], "relaxed_in": "r²SCAN", "starting_structure": "a calculated one from the Alexandria database"}, "ground_state": {"method": "r²SCAN", "program": "our DFT code", "energy_above_hull_meV_per_atom": 34, "magnetic_order": "none"}, "notes_on_the_results": {"notes": ["Within 1.5 eV of the Fermi level the density of states, per eV and atom and averaged over about 0.1 eV, is highest (1.84) at the lower end of that range. Within 1.5 eV of the Fermi level it is lowest (0.30) at the Fermi level."]}, "run_times": {"this_property": ["Our DFT code, r²SCAN single point with density of states (16 atoms, 243 k-points, 1,156-point k-mesh for the density of states): 61 s on 16 vCPUs (Intel Xeon)."]}}